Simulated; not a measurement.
{"property": "adsorption energy", "adsorbate": "SnCl4", "adsorbate_name": "tin tetrachloride", "adsorbate_formula": "Cl4Sn", "surface": "bare RuAl(110)", "series": ["Adsorption of the compounds MCl4 on bare RuAl(110), changing the central atom M", "Adsorption of SnCl4 on bare silicides and aluminides, changing the compound"], "definition": "The energy of the slab with one adsorbate, less those of the relaxed clean slab and the free adsorbate, so that a negative one means binding. It has no zero-point, thermal or spin–orbit term.", "method": "Plane-wave PAW DFT, with a dipole correction and Gaussian smearing of 0.2 eV, extrapolated to none. r²SCAN+rVV10 relaxed the slabs at a cutoff of 570 eV with a shifted 2×2 mesh, and their energies are single points with a Γ-centred 3×3 mesh. rev-vdW-DF2 and vdW-DF2 each relaxed the lowest structure and its references again, with no search of its own (so a looser form may be lower in it) and with the slab scaled to its own lattice, at 510 eV (570 for vdW-DF2). The free adsorbate is in a box, at Γ with 0.01 eV of smearing. The DFT code's cutoffs are the middle of a smooth edge, and its single points have its search for lower electronic states. The slab's runs have no spin, though r²SCAN+rVV10 would lower the clean one's free energy at this smearing by 0.04 eV by making it magnetic, which is probably an artefact.", "slab": "The slab was cut from the bulk crystal, with 4 atomic layers. The lowest 2 are held at the bulk's places. Its cell has 32 Ru and 32 Al, and one adsorbate on one side, which is 1.00 per nm².", "search": "The learned potential PET-MAD with D3 and another learned potential proposed poses from 208 starts and 48 further moves. DFT took a few steps in 9 trials, and went on to relax 3. The search was for the whole molecule, and didn't look for its reactions, whose products may lie much lower. Starts were put in contact, so a barrier may lie between the gas and a structure here.", "known_errors": "Against 16 measured energies of NH₃ and small organic molecules on Cu, Ag, Au and Pt, r²SCAN+rVV10 failed our check. It missed them by 0.22 eV on average (31% of their mean), always binding too strongly, and changes between like cases by 0.22 eV (42%). The other methods' errors in the energies were 11% in rev-vdW-DF2, 34% in vdW-DF2 and 55% in RPBE (4 cases). None of those adsorbates had Cl or Sn. Against the RPA on its own structures, on Cu, Ru, Mo and TiN, r²SCAN+rVV10 bound molecules more strongly by 0.42 eV on average (44%, in 38 cases), and atoms and radicals by 0.45 eV (12%, in 17). rev-vdW-DF2 did so by 21% and 13%. In 70 random cases, two searches that were at least as thorough as this one differed by over 0.05 eV in five (by up to 1.2 eV, or about 50%), and in a sixth only one of them found a minimum with the molecule whole. So a lower structure is missed in a few per cent or more. In 25 cases, 1.3 to 2 times the area moved the energy by 0.02 eV on average (1%), and 0.19 at most. On ten metallic faces two more held layers moved CO's and O's energies by 0.06 eV on average (2%), and by 0.13 at most.", "doubts": ["Some of these results are doubtful; see the notes after them."], "adsorption_energy_eV": {"r²SCAN+rVV10": -3.87, "rev-vdW-DF2": -3.79, "vdW-DF2": null}, "why_null": {"vdW-DF2": "It didn't keep this form in that functional. It is split into Cl2Sn (bonded to the surface's Ru) and 2 × Cl (bonded to the surface's Ru). Within the adsorbate 2 Sn–Cl bonds opened."}, "agreement": "The 2 functionals agree on the sign. They span 0.08 eV, or 2% of r²SCAN+rVV10's value.", "lower_product_from_another_start": {"about": "So in r²SCAN+rVV10 the whole adsorbate is at best metastable. The barrier to this wasn't calculated and may be high, and other products may lie lower.", "binding": "It is split into Cl2Sn (bonded to the surface's Ru) and 2 × Cl (bonded to the surface's Al and Ru). Within the adsorbate 2 Sn–Cl bonds opened.", "energy_from_the_same_zero_eV": {"r²SCAN+rVV10": -4.7, "rev-vdW-DF2": null, "vdW-DF2": null}, "why_null": {"rev-vdW-DF2": "It didn't keep this form in that functional. It is split into ClSn (bonded to the surface's Ru) and 3 × Cl (bonded to the surface's Al and Ru). Within the adsorbate 3 Sn–Cl bonds opened.", "vdW-DF2": "It didn't keep this form in that functional. It is split into ClSn (bonded to the surface's Ru) and 3 × Cl (bonded to the surface's Al and Ru). Within the adsorbate 3 Sn–Cl bonds opened."}}, "in_r²SCAN+rVV10": {"geometry": {"about": "A bond here is a distance within 0.4 Å of the sum of two covalent radii, or 0.3 Å with H.", "binding": "Its Sn is bonded to 1 Ru of the surface; 3 of its Cl are each bonded to 1 Ru of the surface.", "bonds_to_the_surface": {"adsorbate Sn (which had bonds to 4 Cl) to surface Ru": {"ang": [2.54], "bond_index_ICOBI": [0.53]}, "adsorbate Cl (which had bonds to 1 Sn) to surface Ru": {"ang": [2.38, 2.4, 2.48], "bond_index_ICOBI": [0.38, 0.36, 0.3]}}, "height_of_its_lowest_Cl_over_the_outermost_Al_and_Ru_ang": 2.41, "its_most_changed_bonds_free_and_adsorbed_ang": {"Sn–Cl": [[2.295, 2.83], [2.295, 2.775], [2.295, 2.734], [2.295, 2.323]]}, "largest_move_in_the_slab_but_for_H_ang": {"Ru": 0.16}, "shortest_distance_to_its_periodic_images_ang": 6.32}, "parts_of_the_energy_eV": {"straining_the_slab": 0.22, "straining_the_adsorbate": 3.95, "between_its_periodic_images_without_the_slab": -0.01, "joining_the_two_in_those_shapes": -8.03}, "rVV10's_term_within_the_whole_eV": -0.61, "bader_charges_e": {"net_on_the_adsorbate's_atoms": -0.95, "at_its_closest_bonds_before_and_after": {"adsorbate Sn (which had bonds to 4 Cl)": [2.08, 1.32], "adsorbate Cl (which had bonds to 1 Sn)": [-0.52, -0.57], "surface Ru": [-1.84, -2.12]}}, "dipole_of_the_free_adsorbate_debye": 0.0, "work_function_clean_and_covered_eV": [4.82, 5.76], "d_band_centre_of_the_clean_site_from_the_fermi_level_eV": {"Ru": -0.92}, "vibrations": {"about": "Harmonic and unscaled. The slab is fixed but for atoms bonded to the adsorbate (unless 6.5 or more times as heavy as their partner), so some modes are partly the slab's. The zero-point change is with all of it fixed. The adsorbed list has only modes with over 12% of their kinetic energy on the adsorbate, so it may lack the Ru–Sn stretching against the surface, in which mostly the slab's lighter atom moves. Modes against the surface are rough, and those under 100 cm⁻¹ aren't listed.", "free_per_cm": [398, 396, 396, 359, 123, 122, 122], "adsorbed_per_cm": [371, 270, 262, 233, 224, 170, 167, 164, 144, 133, 123, 119, 115, 108], "change_of_zero_point_energy_on_adsorption_eV": -0.01}, "structure": {"about": "In Å, from the slab's nearest atom, with z along the outward normal.", "cell_ang": [[11.907, 0.0, 0.0], [-5.954, 8.42, 0.0], [0.0, 0.0, 27.0]], "adsorbate": ["Sn -3.02 0.54 2.29", "Cl -2.98 3.27 2.25", "Cl -5.79 0.37 2.36", "Cl -0.20 0.33 2.35", "Cl -3.00 0.39 4.61"], "nearest_atoms_of_the_slab": ["Ru 0.00 0.00 0.00", "Ru -6.01 0.00 -0.01", "Ru -3.01 4.18 -0.05", "Ru -3.00 -0.05 -0.18", "Al -1.53 2.06 -0.24", "Al -4.48 2.06 -0.24", "Al -7.47 2.10 -0.17", "Al 1.46 2.11 -0.18", "Al -1.50 -2.12 -0.16", "Al -4.50 -2.12 -0.16", "Al 1.47 -2.11 -0.18"]}}, "as_the_other_functionals_relaxed_it": {"rev-vdW-DF2": {"lattice_longer_by_percent": 0.5, "bond_from_its_Sn_to_Ru_ang": 2.56}}, "orbital_levels_from_the_vacuum_eV": {"about": "An empty level within 1.2 eV of the vacuum is left out.", "r²SCAN+rVV10": {"free_adsorbate": {"highest_filled": -8.68, "lowest_empty": -3.93}}}, "notes_on_the_results": {"doubts": ["It counts as whole, but has 3 Sn–Cl bonds stretched by over 18%, and so has gone part of the way to a reaction."]}, "runs_below": "They are those on the slab with its adsorbate, and any that ran out of memory. The references' had like inputs, and are left out with their warnings. The first steps were stopped after six on purpose, which the DFT code can call a failure.", "run_times": ["relaxations with a learned potential, and not DFT (69 atoms): 31 s on one shared H100.", "search for poses with the learned potential PET-MAD-S 1.6.0 and D3 (69 atoms): 560 s on 16 vCPUs (AMD EPYC).", "r²SCAN+rVV10 first steps from several poses in the DFT code, 4 runs (69 atoms): 105 to 427 s each on 8 vCPUs (AMD EPYC, Intel Xeon).", "r²SCAN+rVV10 relaxation, 3 runs (69 atoms): 41 to 134 s each on 8 vCPUs (AMD EPYC, Intel Xeon).", "r²SCAN+rVV10 forces at displaced structures, for vibrations, in the DFT code (69 atoms): 4,416 s on 8 vCPUs (Intel Xeon).", "r²SCAN+rVV10 single point, 2 runs (69 atoms): 410 to 563 s each on 8 vCPUs (AMD EPYC, Intel Xeon).", "rev-vdW-DF2 relaxation, 2 runs (69 atoms): 152 to 241 s each on 8 vCPUs (AMD EPYC, Intel Xeon).", "rev-vdW-DF2 single point, 2 runs (69 atoms): 76 to 166 s each on 8 vCPUs (AMD EPYC, Intel Xeon).", "vdW-DF2 relaxation, 2 runs (69 atoms): 147 to 473 s each on 8 vCPUs (Intel Xeon).", "vdW-DF2 single point, 2 runs (69 atoms): 53 to 97 s each on 8 vCPUs (AMD EPYC, Intel Xeon)."]}